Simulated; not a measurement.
{"formula": "Ba5B4TeO14", "space_group": "P4/mnc", "property": "lattice thermal conductivity", "of": {"temperature_K": 600}, "method": {"name": "the phonons' Boltzmann equation with three-phonon, four-phonon and isotope scattering, and wave-like tunnelling between branches, on forces from r²SCAN", "program": "The DFT code, phono3py 4.13 and FourPhonon 1.3, with our own scripts for the force constants", "known_error": "In our tests near 300 K, some in PBEsol, crystals that were too anharmonic for this method or had imaginary modes came out at 0.3 to 4 times the measured value."}, "notes": ["The crystal is taken as perfectly ordered, and any mixing of its elements on one kind of site, as in a solid solution, would usually lower the conductivity, and greatly if their masses differ widely.", "An element's sites are numbered in the order in which the structure lists them.", "Wavevectors q are in the reciprocal axes of the conventional cell.", "The values leave out spin–orbit coupling.", "The remaining notes are on the crystal's structure and ground state.", "The gap in r²SCAN is typically 20 to 30% too narrow, by our tests."], "caution": "Some of these results are doubtful; see the notes after them.", "values": {"conductivity_W_per_m_K": null}, "structure": {"cell": {"a": 7.951, "c": 10.875}, "sites": [["Ba", "2a", 0, 0, 0], ["Ba", "8g", 0.1645, 0.6645, 0.25], ["B", "8h", 0.1494, 0.3721, 0], ["Te", "2b", 0, 0, 0.5], ["O", "4e", 0, 0, 0.3263], ["O", "8h", 0.2525, 0.5219, 0], ["O", "16i", 0.103, 0.3069, 0.1098]], "relaxed_in": "r²SCAN", "starting_structure": "a guess, made by putting other elements into another crystal's structure, and relaxing or resizing it with learned potentials"}, "ground_state": {"method": "r²SCAN", "program": "dft", "energy_above_hull_meV_per_atom": 0, "magnetic_order": "none"}, "notes_on_the_results": {"notes": ["The conductivity isn't settled, since at 600 K the calculated widths of its phonons are on average 12.9% of their frequencies, and we trust this perturbation theory only up to 8%. Without four-phonon scattering, whose calculated rates are unsure once they are so high, the mean width would be 6.5%. The fitted force constants give no imaginary phonon.", "The solution itself came to 0.65 W/(m K), as a mean over directions. That and the figures below may be far off, and count as no values. In our tests, crystals that were too anharmonic mostly came out at 0.4 to 0.9 times their measured conductivities, but CuI at 4 times. The force constants were fitted to the forces in 30 randomly displaced supercells, with Born charges found by perturbation theory with r²SCAN.", "By direction, the solution came to 0.66 W/(m K) in the plane of a and b, and 0.63 along c.", "The heat capacity is 2.53 MJ/(m³ K). In displacements as large as classical thermal motion's, the cubic forces are 20% of the harmonic ones. The strongest bonds set that figure, which says little of a loosely held atom. Over all the modes, most of which carry little heat, the phonons' widths are on average 12.9% of their frequencies, and would be 6.5% without four-phonon scattering. Four-phonon collisions make 38% of the scattering of those that carry the heat.", "Half of the heat is carried by phonons below 58 cm⁻¹, and nine tenths below 359, in a spectrum that reaches 1446 and whose widest gap runs from 898 to 1117. Half is carried by free paths of over 0.95 nm, in modes that hold 1.8% of the heat capacity. Half is carried by phonons that are faster than 1.7 km/s, and half by those that live longer than 0.66 ps. These medians follow whichever modes still carry the heat, so more scattering can raise them.", "By frequency, in steps of 100 cm⁻¹ from zero, the shares of the heat are 60, 14, 7, 10, 1, 0, 2, 1 and 0%, with 5% above 900. By branch, counted from the lowest at each wavevector, the first 6 carry 7, 11, 14, 7, 2 and 1%, and the other 138 together 58%.", "These are the 8 modes with the largest shares of the heat on this mesh of 75 wavevectors, each with its number of equivalent wavevectors, its frequency, speed and lifetime, and their joint share: branch 3 at q = (1/5, 0, 0), ×4, 25 cm⁻¹, 2.7 km/s, 5.0 ps, 10.5%; branch 4 at q = (1/5, 0, 0), ×4, 37 cm⁻¹, 4.1 km/s, 1.00 ps, 4.8%; branch 8 at q = (0, 0, 1/3), ×2, 52 cm⁻¹, 4.2 km/s, 1.2 ps, 4.3%; branch 2 at q = (1/5, 0, 1/3), ×8, 33 cm⁻¹, 2.0 km/s, 1.8 ps, 4.2%; branch 1 at q = (1/5, 1/5, 1/3), ×8, 34 cm⁻¹, 1.7 km/s, 1.7 ps, 2.3%; branch 4 at q = (2/5, 1/5, 0), ×8, 42 cm⁻¹, 2.0 km/s, 1.4 ps, 2.1%; branch 2 at q = (1/5, 1/5, 0), ×4, 26 cm⁻¹, 2.0 km/s, 1.9 ps, 1.8%; branch 1 at q = (1/5, 0, 1/3), ×8, 33 cm⁻¹, 2.0 km/s, 0.72 ps, 1.7%. The modes nearest Γ also stand for the longer waves that the mesh misses, so their shares, and those of the lowest frequencies, depend on the mesh. The four-phonon rates are sampled at random, so the lifetime and share of a mode that is scattered mostly that way can be far off.", "It would be 31% higher without four-phonon scattering, 2% higher with one isotope of each element, and the same by relaxation times. Tunnelling between modes gives 70% of it, or 0.46 W/(m K), which is left out of the shares of the heat above. Our own correction for the longest sound waves, which phono3py's mesh samples poorly, gives 4% of the conductivity. In grains of 100 nm, whose walls scatter every phonon, it is 0.64 W/(m K), or 98% as much. That includes 0.46 W/(m K) of tunnelling, which was calculated again with the walls' scattering added to the modes' widths. Of the heat in those grains, tunnelling aside, half is carried below 65 cm⁻¹ and nine tenths below 361, and the lowest three branches carry 30%. With tunnelling, the conductivity within such a grain is 0.65 W/(m K) along a, 0.65 along b and 0.63 along c. Tunnelling isn't calculated again for the mean values without four-phonon scattering and with one isotope of each element, but is held at 0.46 W/(m K).", "By the fitted force constants, the lowest optical mode at Γ is 8 cm⁻¹, with 67% of its kinetic energy on Ba (38% on Ba1 and 29% on Ba2), 22% on O (14% on O3) and 11% on Te; and the lowest mode of the waves that double the cell, at M, is 34 cm⁻¹, with 71% of its kinetic energy on Ba (55% on Ba2 and 16% on Ba1), 17% on O and 12% on Te. Under 40 cm⁻¹ the fit can be off by tens of cm⁻¹, and can hide a weak instability. A mode can be low because its atoms are heavy, so these shares needn't show which atom is held most loosely.", "At 600 K its phonons are strongly damped. Heat then also shifts their frequencies, which is left out, and can change the value by a third or more.", "In its harmonic spectrum, by frozen waves, a mode at Γ or on the zone's boundary is too soft, beside the calculation's noise, to be sure of its frequency or that it's real."]}, "run_times": {"this_property": ["Drawing of randomly displaced supercells: 4 s on 4 vCPUs (AMD EPYC).", "r²SCAN single point, 34 runs: from 11 s (144 atoms, 2 k-points) to 65 s (240 atoms, 3 k-points) on 16 vCPUs (AMD EPYC), summing to 16 min.", "r²SCAN DFPT permittivity and Born charges with their ground state (48 atoms, 3×3×3 k-mesh, further k-points of its own for the field's response): 37 s on 16 vCPUs (AMD EPYC).", "phono3py and FourPhonon, phonon Boltzmann transport with three-phonon scattering and randomly sampled four-phonon processes, after a fit of force constants to given forces (48 atoms, 75 three-phonon q-points): 10 min on 16 vCPUs (AMD EPYC).", "Together these used 7.2 vCPU-hours."]}}